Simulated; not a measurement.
{"formula": "MgS", "space_group": "Fm-3m", "property": "the optical frequencies, with the atoms that move in each", "method": {"name": "lattice dynamics at Γ, starting from the crystal as relaxed in vdW-DF-cx", "program": "VASP 6.6.1", "run_in": "vdW-DF-cx", "as_run": ["VASP calculated the vibrations at Γ from displacements in vdW-DF-cx, for the relaxed crystal."], "in_general": "The harmonic frequencies at the zone centre of the primitive cell are calculated in the ground state's own method and magnetic order, for a metal or an insulator. They leave out the longitudinal shift, anharmonicity and the rest of the zone, so they can't show that a crystal is stable. Against 15 or more crystals' measurements, r²SCAN's and HSE06's highest frequency was typically 2 or 3% off, more if soft. Our DFT code gives the force constants, or VASP the forces on displaced atoms, from which our own scripts take them. The scripts impose the crystal's symmetry and the acoustic sum rule, and find the modes."}, "notes": ["VASP calculated the vibrations at Γ from displacements in vdW-DF-cx, for the relaxed crystal."], "values": {"lowest_optical_vibration_at_Γ_in_cm⁻¹": 240, "highest_vibration_at_Γ_without_the_longitudinal_shift_in_cm⁻¹": 240}, "structure": {"cell": {"a": 5.205}, "sites": [["Mg", "4a", 0, 0, 0], ["S", "4b", 0.5, 0.5, 0.5]], "relaxed_in": "vdW-DF-cx", "starting_structure": "a measured one from the Crystallography Open Database"}, "notes_on_the_results": {"notes": ["Optical vibrations at Γ in cm⁻¹: 240 (×3). Its kinetic energy is 57% Mg and 43% S. In a polar crystal these are the transverse frequencies.", "Each element's frequency in cm⁻¹, if one of its atoms moved in every primitive cell, all in step, with the other atoms held, as a root mean square over sites and directions: Mg 181 and S 158. That leaves out the forces between an atom and its own copies, the nearest 3.7 Å away, so an atom that moved alone could be far faster. The root mean square of all the frequencies at Γ, with the three acoustic ones as zero, is 170 cm⁻¹."]}, "run_times": {"this_calculation": ["VASP, vdW-DF-cx forces in one displaced cell for Γ phonons, 2 runs (2 atoms, 6×6×6 k-mesh): 13 to 14 s each on 16 vCPUs (AMD EPYC)."]}}